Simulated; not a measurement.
{"formula": "Cs3LiV2Cl9", "space_group": "C2/m", "property": "magnetic ground state among collinear orders", "method": {"name": "r²SCAN+U+rVV10 (U = 1 eV on V)", "program": "dft", "known_error": "On oxides and halides with a U in our tests, it told rightly whether a magnet has a net moment or is an antiferromagnet in 158 of 184, missed measured ordered moments by 0.3 μB on average, and gave an order to 10 of 11 that really have none. Its competing phases and elements may have used any of our builds. Put on one zero, their energies agreed within 0.13 meV per atom in nine of ten, but about one magnetic run in fifty ended in another state."}, "notes": ["The moments are spins alone, and a site's is that within a sphere whose radius is about 0.4 of its atom's shortest bond.", "In our tests on five chlorides and bromides, the gap in r²SCAN with a U was up to 1.5 eV too narrow.", "With a U, an order of the d orbitals can distort a crystal far more than it really does."], "caution": "Some of these results are doubtful; see the notes after them.", "values": {"magnetic_order": "antiferromagnetic", "kind_of_order_is_decided_in_this_method": true, "net_moment_μB_per_formula_unit": 0.0, "site_moments_μB": {"V": [2.13, -2.13]}, "list_of_orders": [{"order": "spins opposed in 1/3 of the V–V pairs at 5.05 Å, 2/3 at 7.07 Å and 2/3 at 7.10 Å", "energy_meV_per_magnetic_atom": -2.3}, {"order": "the ground state's order (spins opposed in 2/3 of the V–V pairs at 5.05 Å, 1/3 at 7.07 Å and 2/3 at 7.10 Å)", "energy_meV_per_magnetic_atom": -1.5}, {"order": "spins opposed in 2/3 of the V–V pairs at 5.05 Å, 2/3 at 7.07 Å and 2/3 at 7.10 Å", "energy_meV_per_magnetic_atom": -0.3}, {"order": "parallel spins", "energy_meV_per_magnetic_atom": 0}, {"order": "spins opposed in all of the V–V pairs at 5.05 Å, none at 7.07 Å and none at 7.10 Å", "energy_meV_per_magnetic_atom": 23}]}, "structure": {"cell": {"a": 12.231, "b": 7.123, "c": 8.71, "beta": 90.52}, "sites": [["Cs", "2a", 0, 0, 0], ["Cs", "4i", 0.3325, 0, 0.3398], ["Li", "2c", 0, 0, 0.5], ["V", "4i", 0.3351, 0, 0.831], ["Cl", "2b", 0, 0.5, 0], ["Cl", "4e", 0.25, 0.25, 0], ["Cl", "4i", 0.1721, 0, 0.6772], ["Cl", "8j", 0.085, 0.2572, 0.3245]], "relaxed_in": "r²SCAN+U+rVV10 (U = 1 eV on V)", "starting_structure": "a calculated one from the Alexandria database"}, "ground_state": {"method": "r²SCAN+U+rVV10", "program": "dft", "energy_above_hull_meV_per_atom": 44}, "notes_on_the_results": {"notes": ["By their coarse meshes of k-points, the list's energies can be several meV off.", "The crystal's relaxation began in space group P-3m1 with 15 atoms in the primitive cell, and didn't keep that symmetry.", "Spins are parallel out to 4.97 Å, and opposed in all of the V–V pairs at 5.08 Å and in 5/7 at 7.07 Å. The pairs that Cl bridges at over 140° are V–Cl–V at 4.97 Å (180°), all parallel; and V–Cl–V at 5.08 Å (180°), all opposed.", "This is the lowest state found from 11 collinear starts. The list's distances and energies, per V, are from rougher runs with fewer k-points, on the structure relaxed from parallel spins. With the two compared states relaxed and with the full k-points, this state lies 6.6 meV per V below parallel spins. The order that is lowest in the list has no final run to set against this one, so the pattern of the opposed spins is in doubt. The list leaves out further states, from +0.2 up.", "The electrons with a U may settle in several states, and this is the lowest that a search found in this cell. The orbitals with a U have less symmetry than the starting structure, and the atoms were free to follow."]}}